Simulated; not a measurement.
{"formula": "CaMgSi2O6", "space_group": "C2/c", "property": "point defect", "of": {"defect": "O vacancy", "site": ["O", "8f", 0.1272, 0.096, 0.6861]}, "method": {"name": "r²SCAN supercell at one k-point, searched from several starting structures in PBEsol, corrected for its size, and set against HSE06's band edges", "program": "VASP 6.6.1, with our DFT code for the band edges and the permittivity, and pydefect 0.10.1 for the correction", "known_error": "Seven anion vacancies' levels were 0.6 eV from measured ones on average; formation energies were 0.5 eV off for Schottky and Frenkel pairs, nearly all in halides, and a like calculation of neutral oxygen vacancies was 0.8 eV off."}, "notes": ["The remaining notes are on the crystal's structure and ground state.", "The gap in r²SCAN is typically 20 to 30% too narrow, by our tests."], "caution": "Some of these results are doubtful; see the notes after them.", "values": {"host_band_gap_eV": 6.5, "stable_charges": [2, 0], "further_charges_may_be_stable": true, "transition_levels": [{"charges": "+2/0", "above_valence_band_eV": 3.68, "below_conduction_band_eV": 2.83}], "formation_energy_with_fermi_level_at_valence_band_top_eV": {"+2": -5.51, "+1": -1.64, "0": 1.85}, "formation_energy_with_fermi_level_in_mid_gap_eV": 0.99, "growth_for_these_energies": {"favours_the_defect": "most", "chemical_potentials_from_elements_at_0_K_eV": {"O": -4.62}, "in_equilibrium_with": ["the phases into which the crystal would decompose, in its place", "elemental Si", "solid CaSiO₃ from the Materials Project", "solid Ca₃Mg₅Si₈O₂₄ from the Materials Project", "solid Mg₂SiO₄ from the Materials Project"]}, "opposite_growth": {"chemical_potentials_from_elements_at_0_K_eV": {"O": -1.1}, "in_equilibrium_with": ["the phases into which the crystal would decompose, in its place", "O₂ gas at 1000 K and 1 bar"], "adds_to_formation_energy_eV": 3.52}, "capture_of_a_carrier": {"charge_before": 0, "captures": "hole", "zero_phonon_line_eV": 3.48, "relaxation_energy_eV": 2.03, "mean_phonon_energy_meV": 57, "huang_rhys_factor": 35.8, "classical_barrier_to_nonradiative_capture_eV": 0.26, "emission_peak_if_radiative_eV": 1.45, "emission_width_at_300_K_eV": 0.89}}, "structure": {"cell": {"a": 10.012, "b": 9.699, "c": 5.505, "beta": 110.84}, "sites": [["Ca", "4e", 0, 0.107, 0.25], ["Mg", "4e", 0, 0.7601, 0.25], ["Si", "8f", 0.1996, 0.417, 0.1987], ["O", "8f", 0.1143, 0.2751, 0.1114], ["O", "8f", 0.1272, 0.096, 0.6861], ["O", "8f", 0.1547, 0.4882, 0.4315]], "relaxed_in": "r²SCAN", "starting_structure": "a calculated one from the Materials Project"}, "ground_state": {"method": "r²SCAN", "program": "our DFT code", "energy_above_hull_meV_per_atom": 80, "magnetic_order": "none"}, "notes_on_the_results": {"notes": ["Charges from +2 to 0 were calculated, in a supercell of 60 atoms whose images lie 9.6 Å apart. There, at one mean-value k-point, away from Γ, VASP relaxed eight defect structures with PBEsol, and then, with r²SCAN, the best at each charge that the defect held. A relaxation stops, often at its first step in the second functional, once it is predicted to gain under 4 meV more in the first or 8 meV in the second, and that gain is counted. One that runs out of steps may have up to 50 meV left. The size correction (after Kumagai and Oba) uses a static permittivity of 6.0 to 7.0 by axis. Of three sites it is on the one that is lowest at a charge of +2, by 0.78 and 0.90 eV in PBEsol. Its other charges were started only there, and on another site its levels may differ.", "Aligned by the mean electrostatic potential, HSE06's valence-band top lies 0.84 eV below r²SCAN's, and its conduction-band bottom 0.30 eV above r²SCAN's, whose gap is 5.36 eV with the supercell's settings. Unless it is said below, a deep level stays put while those edges move, so its depth changes by that edge's shift.", "The level (+2/0) takes more than one electron at once (negative U), and there the charge +1 lies 0.19 eV higher.", "At a charge of +2, one Si atom nearby moves 1.2 Å away from the site, and then has 4 O at 1.57 to 1.83 Å. At a charge of 0, its nearest Si (at first 1.63 Å away) moves about 0.25 Å inwards.", "These energies put the crystal 65 meV per atom above its competing phases of other formulas, so it is taken as level with them, which narrows the chemical potentials' range or fixes them.", "At a charge of 0 the defect can capture a hole from the valence-band top, which frees 3.48 eV. The atoms then move, by 6.8 amu^½ Å in mass-weighted distance, and give 2.03 eV to phonons, so the emission peaks at 1.45 eV. Of that relaxation, 0.52 eV is the correction for the cell's size, mostly for the ions' polarisation beyond it. The motion and its forces are only those within the cell. By the forces that set off that motion, the phonons' mean energy is 57 meV, and so the Huang–Rhys factor is 36. That makes the band 0.80 eV wide at half its height in the cold, and 0.89 eV at 300 K. The two states' parabolas cross 0.26 eV up, which is the classical barrier to capture without light. Any error in HSE06's gap passes into these energies. This capture is at the level (+1/0), 3.48 eV above the valence-band top and 3.02 eV below the conduction-band bottom. That isn't among the levels above, since the state at a charge of +1 misses being stable by 0.19 eV where it comes nearest. In that state, with one unpaired electron and 58% of the atoms' spin on one Si and one O, one Mg atom nearby moves 1.0 Å away from the site, and then has 4 O at 1.96 to 2.26 Å. Stiff modes rule the phonons' mean energy, so the Huang–Rhys factor is a lower bound. The hole is taken from its band's edge, though by this method it first traps itself in this crystal, by 1.01 eV, which would lower the zero-phonon line by as much. In our tests in GaN, this method's emission peaks were 0.15 to 0.9 eV too low.", "No run was made at a negative charge, since the search stops where PBEsol shows no level of the defect's own for more electrons, so such a state isn't ruled out.", "O₂ is taken as no richer than at 1000 K and 1 bar, and all else is at 0 K. With the Fermi level less than 2.75 eV above the valence-band top its energy is below zero, so it would form until it had pushed the Fermi level back. No growth is in equilibrium with so unstable a crystal. Its own atoms' chemical potentials are on average 0.06 eV higher than those that are used, and one element's may be many times that, which would shift the formation energies, but not the levels.", "Only the nearest neighbours are listed, so longer bonds may be left out. HSE06 often makes so wide a gap too narrow, by a few tenths of an eV or, in the widest, by over 2 eV, so levels may lie further from one edge or both than is given, and one just inside the true gap may be missed. The edges' error also passes into the formation energies of charged states, and of those with a shallow or localised carrier.", "The remaining notes are on the crystal's structure and ground state.", "The crystal lies 80 meV per atom above another structure of this formula, a measured one (COD 1000007) in space group C2/c too but with its atoms arranged differently."]}, "run_times": {"this_property": ["Our DFT code, r²SCAN single point (20 atoms, 36 k-points): 12 s on 4 vCPUs (AMD EPYC).", "Our DFT code, HSE06 single point with band energies (20 atoms, 24 k-points, bands at 1 k-point): 49 s on 16 vCPUs (AMD EPYC).", "Our DFT code, r²SCAN single point with band energies (20 atoms, 75 k-points, bands at 4 k-points): 17 s on 4 vCPUs (AMD EPYC).", "Our DFT code, r²SCAN DFPT Γ-point phonons, permittivity and Born charges with their ground state (20 atoms, 36 k-points, further k-points of its own for the field's response): 26 s on 16 vCPUs (AMD EPYC).", "pydefect, finite-size charge corrections, 10 runs: 1 to 3 s each on 4 vCPUs (AMD EPYC), summing to 22 s.", "Its runs, timed or not, include those on the perfect crystal, and any on an element, but not those behind its hull of competing phases."]}}